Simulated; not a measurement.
{"formula": "LiSrMoF6", "space_group": "P312", "property": "effective masses", "method": {"name": "r²SCAN+U without spin–orbit coupling or phonons, as the bare bands' conductivity masses, averaged over each edge's carriers at 300 K", "program": "The DFT code and BoltzTraP2 26.3.1"}, "notes": ["A carrier's mass is the harmonic mean over directions.", "The distance to the next band is the least at one k-point, among the states within 0.1 eV of the edge.", "A density-of-states mass is that of one band with both spins which would hold as many carriers.", "The moments are held in their order, which a real crystal may have lost at 300 K. Another order, even of nearly the same energy, can halve or double a heavy mass.", "These masses can depend strongly on the U, and with the same U two codes differed by a quarter in one of our tests. Real carriers in such a crystal may hop as small polarons, which are left out.", "Coordinates of k are in the reciprocal axes of the conventional cell.", "The remaining notes are on the crystal's structure and ground state.", "The gap in r²SCAN+U may be too narrow, but a U on Mo or W can also open a gap in a crystal that is really a metal.", "r²SCAN+U can choose the wrong magnetic order, or give one to a crystal that really has none."], "caution": "Some of these results are doubtful; see the notes after them.", "structure": {"cell": {"a": 5.34, "c": 5.265}, "sites": [["Li", "1a", 0, 0, 0], ["Sr", "1d", "1/3", "2/3", 0.5], ["Mo", "1e", "2/3", "1/3", 0], ["F", "6l", 0.3308, 0.0222, 0.7865]], "relaxed_in": "r²SCAN+U (U = 2.7 eV on Mo)", "starting_structure": "a calculated one from the Alexandria database"}, "values": {"electron_mass_mₑ": 0.6, "electron_masses_by_direction_mₑ": {"in the ab plane": 0.6, "along c": 0.59}, "electron_density_of_states_mass_mₑ": 0.37, "effective_density_of_conduction_states_at_300_K_per_cm3": 5.7e+18, "conduction_bottom_at": "Γ", "distance_to_the_next_conduction_band_of_its_spin_eV": 0.62, "distance_to_the_conduction_bottom_of_the_other_spin_eV": 0.19, "hole_mass_mₑ": 38, "hole_masses_by_direction_mₑ": {"in the ab plane": 37, "along c": 40}, "hole_density_of_states_mass_mₑ": 21, "effective_density_of_valence_states_at_300_K_per_cm3": 2.4e+21, "valence_top_at": "near k = (0, 0, 0.34)", "distance_to_the_next_valence_band_of_its_spin_eV": 0.0, "distance_to_the_valence_top_of_the_other_spin_eV": "over 3"}, "ground_state": {"method": "r²SCAN+U", "program": "dft", "energy_above_hull_meV_per_atom": 4, "magnetic_order": "ferromagnetic", "kind_of_order_is_decided_in_this_method": false}, "notes_on_the_results": {"notes": ["Holes, whose edge lies at a point near k = (0, 0, 0.34): 36.7 mₑ in the ab plane and 39.6 along c, with a harmonic mean of 37.7. Their density-of-states mass, that of one band with both spins which would hold as many carriers as all their valleys do, is 20.9 mₑ. At the edge's own wavevector, the next band of its spin lies 0.03 eV lower. Among the states within 0.1 eV of the edge, that vertical distance falls to zero. The other spin's edge lies about 3.21 eV lower.", "HSE06 puts the conduction bottom in the other spin, so the electrons' masses may differ from these.", "The remaining notes are on the crystal's structure and ground state.", "The magnetic order is undecided, since the lowest states are too close to rank with confidence.", "The gap depends on the order: in r²SCAN+U and on the same k-points, another state, with opposed spins and no net moment, has a gap that is 0.14 eV wider."], "on_the_method": {"known_error": "We have no test on magnets or on bands as narrow as its holes', whose masses depend strongly on the functional and the U, and whose real carriers often hop as small polarons."}}, "run_times": {"this_property": ["r²SCAN+U single point with band energies, 4 runs (9 atoms, 336 k-points, spin-polarised): from 7 s (bands at 69 k-points) to 54 s (bands at 320 k-points) on 16 vCPUs, summing to 1.9 min.", "r²SCAN+U single point with band energies, 2 runs (9 atoms, 336 k-points, spin-polarised): 43 s (bands at 1 k-point) and 48 s (bands at 37 k-points) on 4 vCPUs (Intel Xeon).", "BoltzTraP2, band interpolation and Boltzmann transport (9 atoms, 7 bands, 131 irreducible k-points): 9 s on 4 vCPUs (Intel Xeon).", "Together these used 38 vCPU-minutes."]}}